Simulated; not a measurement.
{"material": "Y₅Si₃ on InAs(001)", "family": "metallic compounds on III–V and II–VI semiconductors", "design": {"semiconductor": "InAs", "face": "(001)", "contact": "Y5Si3"}, "name": "Y₅Si₃ on InAs(001)", "semiconductor": "InAs", "semiconductor_face": "(001)", "contact": "Y5Si3", "contact_structure": "Mn₅Si₃ type", "contact_space_group": "P6_3/mcm", "spin": "none, so any magnetic order is left out", "terminating_element": null, "segregated_element": null, "method": "Periodic cells of alternating semiconductor and contact, each with two interfaces and its own orientation of the contact, which takes the strain. The learned potential PET-MAD chose each cell's endings and arrangement. Our DFT code then relaxed all but the semiconductor's middle in r²SCAN (PAW, 480 eV). A barrier joins r²SCAN's Fermi level to the bulk's HSE06 band edges through the electrostatic potential in that middle, with spin–orbit coupling in the valence edge. It and the interface energy are means of the cell's two interfaces. The interface energy is against the bulk semiconductor and the strained contact, whose strain energy is the learned potential's, at the chemical potentials given, which are in the middle of any range that is left free, and against the pure element for any added atoms. That with no reservoir has each cell at the potentials that favour it least, of those that the two crystals allow. A relaxation has settled once its forces are under 0.12 eV/Å and the next step promises under 0.03 eV, or once they are under 0.35 eV/Å and two steps have gained under 0.03 eV.", "check_against_measurements": {"summary": "This method failed its comparison with measurements on such contacts. Against 47 published barriers of cleanly laid contacts on III–V crystals, nearly all pure metals and two on an antimony-covered face, it was 0.30 eV off (root mean square), and 0.19 eV too low on average. The difference between two contacts on one crystal was 0.22 eV off, which is worse than the 0.17 eV of predicting none, though the difference between two semiconductors under one metal did beat that. These compounds, the ordered alloys and interface energies are unchecked. So these values are this method's, and aren't known to be a real contact's.", "properties": {}}, "notes": ["arsenic's chemical potential is against its layers as r²SCAN relaxed them, which lie much further apart than in grey arsenic", "every interface is clean and at 0 K; the search lets the outer 3 to 4 Å of each crystal mix, which for a reactive metal can take up most or all of the contact, as that may be only 11 Å thick", "the search is short and can miss the lowest arrangement, and the barriers have no image lowering or band bending", "the k-mesh is shifted to leave out the zone's centre, so states at a band's very edge aren't sampled; a negative barrier means that the Fermi level lies in the band, and its size is rough", "VASP supplied the band edges' small steps from the k-mesh to the true extrema, and the spin–orbit shift"], "caution": "Some of these results are doubtful; see the notes after them.", "electron_barrier_eV": -0.76, "hole_barrier_eV": 1.01, "hse06_band_gap_eV": 0.25, "interface_energy_J_per_m2": -0.94, "interface_energy_with_no_reservoir_J_per_m2": -0.16, "values_are": "means over the cells", "cells_without_a_result": 0, "barrier_standard_error_eV": 0.14, "barrier_standard_error_is": "from the 0.14 eV by which such a contact's cells usually scatter", "chemical_potentials_against_the_elements_eV": {"In": -0.39, "As": -0.39, "Y": -0.65, "Si": -1.08}, "cells": [{"contact_face": "(10-10)", "contact_strains_percent": [2.1, 1.2], "area_angstrom2": 111.9, "formula": "As54In48Si25Y55", "electron_barrier_eV": -0.76, "hole_barrier_eV": 1.01, "interface_energy_J_per_m2": -0.94, "rough_electron_barriers_at_the_semiconductors_upper_and_lower_faces_from_the_field_in_its_middle_eV": [-0.85, -0.66], "k_mesh": [4, 2, 1], "largest_force_eV_per_angstrom": 0.111, "relaxation_settled": true, "thickest_mixed_layer_angstrom": 4.0, "contact_atoms": 80, "contact_atoms_over_3.6_angstrom_from_the_semiconductors": 50, "structure_from_the_learned_potential": {"lattice_angstrom": [[8.638, 0.0, 0.0], [0.0, 12.957, 0.0], [-1.896, -6.417, 43.68]], "species": ["Si", "Y", "Y", "Si", "Y", "Si", "Y", "Si", "Y", "In", "Y", "Y", "Y", "Y", "Y", "Y", "As", "As", "As", "As", "As", "As", "Y", "In", "In", "Y", "In", "In", "Y", "In", "As", "As", "As", "As", "As", "As", "In", "In", "In", "In", "In", "In", "As", "As", "As", "As", "As", "As", "In", "In", "In", "In", "In", "In", "As", "As", "As", "As", "As", "As", "In", "In", "In", "In", "In", "In", "As", "As", "As", "As", "As", "As", "In", "In", "In", "In", "In", "In", "As", "As", "As", "As", "As", "As", "In", "In", "In", "In", "In", "In", "As", "As", "As", "As", "As", "As", "In", "In", "In", "In", "In", "In", "As", "As", "As", "As", "As", "As", "In", "In", "In", "In", "In", "Y", "In", "As", "As", "As", "Y", "Y", "Y", "Y", "As", "Si", "As", "As", "Y", "Y", "Y", "Y", "Y", "Y", "Y", "Y", "Si", "Si", "Si", "Si", "Si", "Si", "Si", "Si", "Y", "Y", "Y", "Y", "Y", "Y", "Y", "Y", "Si", "Si", "Si", "Si", "Y", "Y", "Y", "Y", "Y", "Y", "Y", "Y", "Y", "Y", "Y", "Y", "Si", "Si", "Si", "Si", "Si", "Si", "Si", "Si", "Y", "Y", "Y", "Y", "Y", "Y", "Y", "Y"], "cartesian_positions_angstrom": [[5.092, 2.906, -16.989], [3.855, 12.927, -16.935], [8.279, 3.056, -16.938], [6.933, 6.4, -16.906], [3.66, 6.385, -16.851], [6.929, 12.847, -16.857], [8.154, 9.351, -16.798], [4.981, 9.41, -16.768], [0.683, 12.847, -15.152], [5.96, 4.699, -15.081], [2.939, 3.268, -15.029], [2.61, 9.374, -14.822], [0.369, 6.083, -14.719], [6.25, 1.7, -14.442], [5.996, 11.173, -14.501], [5.822, 7.74, -14.379], [3.277, 12.242, -14.324], [0.287, 2.979, -14.214], [8.38, 9.427, -13.97], [3.102, 6.452, -13.914], [7.754, 12.891, -12.796], [4.158, 2.177, -12.606], [4.511, 4.866, -11.949], [4.575, 9.557, -11.926], [7.263, 6.524, -11.82], [1.423, 1.886, -11.811], [4.112, 12.415, -11.704], [1.487, 6.567, -11.487], [8.518, 10.734, -11.161], [6.525, 1.858, -11.067], [2.231, 8.831, -10.332], [6.632, 8.633, -10.169], [2.201, 4.253, -10.169], [6.612, 4.341, -10.048], [1.914, 12.706, -9.993], [6.378, 12.591, -9.709], [4.355, 8.598, -8.538], [0.113, 8.698, -8.423], [4.328, 4.267, -8.421], [0.139, 4.436, -8.442], [4.095, 12.812, -8.303], [8.524, 0.127, -8.247], [4.301, 2.103, -6.919], [4.321, 6.459, -6.956], [4.3, 10.653, -6.862], [0.014, 2.313, -6.868], [0.024, 6.547, -6.919], [0.011, 10.838, -6.867], [6.478, 10.797, -5.344], [6.478, 2.16, -5.344], [6.478, 6.478, -5.344], [2.16, 10.797, -5.344], [2.16, 2.16, -5.344], [2.16, 6.478, -5.344], [6.478, 0.0, -3.818], [6.478, 4.319, -3.818], [6.478, 8.638, -3.818], [2.16, 0.0, -3.818], [2.16, 4.319, -3.818], [2.16, 8.638, -3.818], [0.0, 8.638, -2.29], [0.0, 0.0, -2.29], [0.0, 4.319, -2.29], [4.319, 8.638, -2.29], [4.319, 0.0, -2.29], [4.319, 4.319, -2.29], [0.0, 10.797, -0.764], [0.0, 2.16, -0.764], [0.0, 6.478, -0.764], [4.319, 10.797, -0.764], [4.319, 2.16, -0.764], [4.319, 6.478, -0.764], [2.16, 6.478, 0.764], [2.16, 10.797, 0.764], [2.16, 2.16, 0.764], [6.478, 6.478, 0.764], [6.478, 10.797, 0.764], [6.478, 2.16, 0.764], [2.16, 8.638, 2.29], [2.16, 0.0, 2.29], [2.16, 4.319, 2.29], [6.478, 8.638, 2.29], [6.478, 0.0, 2.29], [6.478, 4.319, 2.29], [4.319, 4.319, 3.818], [4.319, 8.638, 3.818], [4.319, 0.0, 3.818], [0.0, 4.319, 3.818], [0.0, 8.638, 3.818], [0.0, 0.0, 3.818], [4.319, 6.478, 5.344], [4.319, 10.797, 5.344], [4.319, 2.16, 5.344], [0.0, 6.478, 5.344], [0.0, 10.797, 5.344], [0.0, 2.16, 5.344], [6.492, 2.223, 6.791], [6.488, 6.463, 6.855], [6.467, 10.72, 6.783], [2.146, 2.12, 6.876], [2.159, 6.45, 6.896], [2.164, 10.785, 6.856], [6.411, 12.95, 8.196], [2.278, 8.649, 8.46], [2.004, 4.262, 8.494], [2.3, -0.018, 8.521], [6.307, 8.665, 8.54], [6.531, 4.282, 8.578], [8.534, 0.063, 9.608], [4.125, 3.395, 9.724], [0.067, 9.174, 9.682], [4.028, 10.131, 9.923], [4.607, 0.526, 10.006], [6.601, 6.468, 10.307], [0.187, 4.19, 10.491], [8.513, 11.154, 11.509], [8.422, 1.738, 11.644], [8.402, 7.8, 11.951], [2.15, 6.36, 12.173], [2.073, 12.939, 12.121], [5.987, 3.023, 12.214], [6.141, 9.695, 12.243], [5.002, 6.225, 12.541], [4.961, 12.849, 12.532], [3.149, 3.217, 12.579], [3.249, 9.426, 12.583], [7.385, 12.862, 13.865], [0.837, 9.61, 13.919], [0.815, 3.099, 14.006], [7.339, 6.314, 14.084], [4.081, 11.218, 14.741], [4.08, 1.5, 14.79], [4.116, 7.953, 14.851], [4.078, 4.727, 14.879], [1.472, 6.321, 15.07], [1.45, 12.859, 15.033], [6.726, 3.142, 15.071], [6.724, 9.577, 15.099], [5.809, 6.343, 16.722], [5.805, 12.822, 16.674], [2.382, 9.603, 16.687], [2.37, 3.092, 16.72], [8.42, 7.976, 17.109], [8.398, 1.486, 17.083], [8.417, 11.219, 17.087], [8.423, 4.721, 17.154], [3.036, 6.34, 17.822], [3.034, 12.828, 17.778], [5.145, 9.619, 17.79], [5.137, 3.099, 17.819], [0.699, 6.371, 19.545], [0.706, 12.855, 19.534], [7.485, 9.592, 19.53], [7.475, 3.082, 19.552], [6.198, 6.354, 19.566], [6.209, 12.855, 19.543], [1.976, 9.581, 19.54], [1.976, 3.077, 19.576], [3.037, 6.322, 21.336], [3.041, 12.813, 21.324], [5.142, 9.631, 21.303], [5.144, 3.125, 21.368], [8.418, 11.22, 21.932], [8.414, 4.719, 21.946], [8.396, 7.971, 21.96], [8.417, 1.492, 22.006], [5.79, 6.276, 22.419], [5.788, 12.827, 22.415], [2.405, 9.615, 22.399], [2.389, 3.145, 22.45], [1.459, 6.34, 23.93], [1.457, 12.808, 23.975], [6.74, 9.638, 23.912], [6.711, 3.116, 24.006], [4.168, 7.975, 24.292], [4.041, 1.487, 24.381], [4.093, 11.222, 24.41], [4.066, 4.714, 24.526], [7.358, 6.312, 25.013], [7.362, 12.813, 25.075], [0.847, 9.608, 25.01], [0.786, 3.145, 25.114]]}, "structure_relaxed_in_r2scan": {"lattice_angstrom": [[8.638, 0.0, 0.0], [0.0, 12.957, 0.0], [-1.931, -6.298, 43.727]], "species": ["Si", "Y", "Y", "Si", "Y", "Si", "Y", "Si", "Y", "In", "Y", "Y", "Y", "Y", "Y", "Y", "As", "As", "As", "As", "As", "As", "Y", "In", "In", "Y", "In", "In", "Y", "In", "As", "As", "As", "As", "As", "As", "In", "In", "In", "In", "In", "In", "As", "As", "As", "As", "As", "As", "In", "In", "In", "In", "In", "In", "As", "As", "As", "As", "As", "As", "In", "In", "In", "In", "In", "In", "As", "As", "As", "As", "As", "As", "In", "In", "In", "In", "In", "In", "As", "As", "As", "As", "As", "As", "In", "In", "In", "In", "In", "In", "As", "As", "As", "As", "As", "As", "In", "In", "In", "In", "In", "In", "As", "As", "As", "As", "As", "As", "In", "In", "In", "In", "In", "Y", "In", "As", "As", "As", "Y", "Y", "Y", "Y", "As", "Si", "As", "As", "Y", "Y", "Y", "Y", "Y", "Y", "Y", "Y", "Si", "Si", "Si", "Si", "Si", "Si", "Si", "Si", "Y", "Y", "Y", "Y", "Y", "Y", "Y", "Y", "Si", "Si", "Si", "Si", "Y", "Y", "Y", "Y", "Y", "Y", "Y", "Y", "Y", "Y", "Y", "Y", "Si", "Si", "Si", "Si", "Si", "Si", "Si", "Si", "Y", "Y", "Y", "Y", "Y", "Y", "Y", "Y"], "cartesian_positions_angstrom": [[5.11, 2.723, -17.022], [3.913, 12.825, -16.931], [8.282, 2.971, -16.966], [6.98, 6.287, -17.003], [3.677, 6.268, -16.89], [6.96, 12.811, -16.876], [8.176, 9.175, -16.847], [5.03, 9.265, -16.826], [0.764, 12.867, -15.15], [5.967, 4.593, -15.227], [2.994, 3.241, -15.014], [2.602, 9.307, -14.94], [0.374, 5.984, -14.768], [6.317, 1.65, -14.351], [6.097, 11.033, -14.573], [5.805, 7.569, -14.438], [3.317, 12.036, -14.344], [0.387, 2.83, -14.256], [8.375, 9.05, -13.982], [3.084, 6.321, -13.92], [7.767, 12.648, -12.923], [4.184, 2.143, -12.556], [4.503, 4.834, -11.881], [4.567, 9.418, -12.025], [7.171, 6.626, -11.73], [1.322, 1.77, -11.772], [4.324, 12.352, -11.772], [1.433, 6.526, -11.528], [8.618, 10.653, -11.234], [6.772, 2.173, -11.121], [2.277, 8.761, -10.315], [6.668, 8.768, -10.096], [2.109, 4.205, -10.151], [6.424, 4.559, -9.838], [2.002, 12.584, -9.997], [6.412, 12.796, -9.793], [4.39, 8.625, -8.553], [0.145, 8.72, -8.399], [4.186, 4.323, -8.374], [0.057, 4.442, -8.44], [4.195, 12.864, -8.355], [8.584, 0.122, -8.316], [4.285, 2.134, -6.889], [4.299, 6.515, -6.903], [4.306, 10.697, -6.862], [0.009, 2.298, -6.857], [0.025, 6.557, -6.878], [0.016, 10.865, -6.834], [6.478, 10.797, -5.344], [6.478, 2.16, -5.344], [6.478, 6.478, -5.344], [2.16, 10.797, -5.344], [2.16, 2.16, -5.344], [2.16, 6.478, -5.344], [6.478, 0.0, -3.818], [6.478, 4.319, -3.818], [6.478, 8.638, -3.818], [2.16, 0.0, -3.818], [2.16, 4.319, -3.818], [2.16, 8.638, -3.818], [0.0, 8.638, -2.29], [0.0, 0.0, -2.29], [0.0, 4.319, -2.29], [4.319, 8.638, -2.29], [4.319, 0.0, -2.29], [4.319, 4.319, -2.29], [0.0, 10.797, -0.764], [0.0, 2.16, -0.764], [0.0, 6.478, -0.764], [4.319, 10.797, -0.764], [4.319, 2.16, -0.764], [4.319, 6.478, -0.764], [2.16, 6.478, 0.764], [2.16, 10.797, 0.764], [2.16, 2.16, 0.764], [6.478, 6.478, 0.764], [6.478, 10.797, 0.764], [6.478, 2.16, 0.764], [2.16, 8.638, 2.29], [2.16, 0.0, 2.29], [2.16, 4.319, 2.29], [6.478, 8.638, 2.29], [6.478, 0.0, 2.29], [6.478, 4.319, 2.29], [4.319, 4.319, 3.818], [4.319, 8.638, 3.818], [4.319, 0.0, 3.818], [0.0, 4.319, 3.818], [0.0, 8.638, 3.818], [0.0, 0.0, 3.818], [4.319, 6.478, 5.344], [4.319, 10.797, 5.344], [4.319, 2.16, 5.344], [0.0, 6.478, 5.344], [0.0, 10.797, 5.344], [0.0, 2.16, 5.344], [6.491, 2.173, 6.82], [6.503, 6.465, 6.847], [6.466, 10.691, 6.854], [2.15, 2.11, 6.911], [2.147, 6.433, 6.928], [2.159, 10.783, 6.897], [6.316, 12.93, 8.251], [2.284, 8.646, 8.468], [2.151, 4.247, 8.47], [2.292, -0.007, 8.59], [6.277, 8.604, 8.571], [6.86, 4.302, 8.34], [8.467, 0.07, 9.633], [4.411, 3.902, 9.748], [0.052, 9.086, 9.723], [4.029, 10.255, 9.912], [4.568, 0.93, 10.018], [6.507, 6.291, 10.315], [0.322, 4.172, 10.513], [8.488, 11.109, 11.476], [8.362, 1.764, 11.646], [8.375, 7.641, 11.925], [2.19, 6.285, 12.2], [2.036, 12.986, 12.125], [5.907, 3.036, 12.267], [6.122, 9.558, 12.236], [5.013, 6.367, 12.66], [4.91, 12.855, 12.491], [3.087, 3.196, 12.642], [3.246, 9.38, 12.594], [7.361, 12.828, 13.852], [0.791, 9.558, 13.872], [0.763, 3.111, 14.054], [7.329, 6.333, 14.171], [4.056, 11.212, 14.699], [4.049, 1.495, 14.828], [4.063, 7.952, 14.937], [4.062, 4.727, 14.894], [1.458, 6.299, 15.108], [1.41, 12.83, 15.038], [6.695, 3.147, 15.114], [6.731, 9.606, 15.104], [5.796, 6.334, 16.782], [5.785, 12.791, 16.668], [2.367, 9.648, 16.699], [2.352, 3.096, 16.758], [8.43, 7.973, 17.096], [8.369, 1.482, 17.063], [8.406, 11.212, 17.118], [8.401, 4.718, 17.208], [3.013, 6.303, 17.838], [2.998, 12.798, 17.757], [5.161, 9.642, 17.776], [5.14, 3.119, 17.817], [0.683, 6.407, 19.573], [0.685, 12.886, 19.547], [7.485, 9.543, 19.547], [7.474, 3.034, 19.571], [6.19, 6.412, 19.597], [6.198, 12.883, 19.539], [1.973, 9.537, 19.548], [1.962, 3.027, 19.591], [3.021, 6.292, 21.364], [3.029, 12.791, 21.33], [5.143, 9.657, 21.317], [5.142, 3.139, 21.376], [8.416, 11.214, 21.899], [8.404, 4.719, 21.906], [8.384, 7.966, 22.022], [8.406, 1.488, 22.044], [5.783, 6.239, 22.442], [5.776, 12.796, 22.406], [2.396, 9.628, 22.402], [2.386, 3.176, 22.451], [1.448, 6.319, 23.98], [1.448, 12.78, 23.982], [6.733, 9.663, 23.935], [6.703, 3.129, 24.023], [4.16, 7.961, 24.25], [4.021, 1.485, 24.331], [4.077, 11.212, 24.448], [4.079, 4.712, 24.578], [7.352, 6.259, 25.044], [7.366, 12.797, 25.052], [0.828, 9.587, 25.017], [0.801, 3.166, 25.096]]}}], "notes_on_the_results": {"notes": ["in cell 1 the two interfaces together are rich in the semiconductor's anions, as the search could choose among a face's endings and add atoms; a real contact with fewer to draw on could have another barrier", "at electron barriers under 0.11 eV the Fermi level is inside r²SCAN's own conduction band, whose electrons may hold the barrier up", "in its cell the two crystals have mixed, so the interface isn't abrupt: the barrier there is that of the mixed layer found, and not of the contact's own crystal and face, and the interface energy includes the heat of that reaction, as far as this thin cell and short search let it go", "the search could add or remove atoms at the chemical potentials given, as if from a reservoir, and the interface energy includes what that gained; had the two crystals been their only source, with pure elements left over, the same cells would give −0.16 J/m², or less if those elements reacted in turn"]}, "run_times": ["structure search with the learned potential PET-MAD (182 atoms): 809 s on 16 vCPUs (AMD EPYC).", "r²SCAN relaxation in our DFT code (182 atoms): 296 s on 60 vCPUs (Intel Xeon).", "r²SCAN single point in our DFT code (182 atoms): 844 s on 60 vCPUs (Intel Xeon)."]}